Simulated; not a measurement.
{"formula": "SrAlF5", "space_group": "P2_1/c", "property": "point defect", "of": {"defect": "Sm on Sr's site", "site": ["Sr", "4e", 0.1752, 0.2183, 0.3595]}, "method": {"name": "r²SCAN supercell at one k-point, searched from several starting structures in PBEsol, corrected for its size, and set against HSE06's band edges, with the 4f electrons of Sm held in the core, as many as Sm³⁺ has", "program": "VASP 6.6.1, with our DFT code for the band edges and the permittivity, and pydefect 0.10.1 for the correction", "known_error": "This sort of defect wasn't checked systematically, but donors' levels deeper than 0.1 eV were 0.4 eV from measured ones on average, and anion vacancies' 0.6 eV; any level at which the 4f shell of Sm gains or loses an electron is missing, and so is any charge that needs one; formation energies were 0.5 eV off for Schottky and Frenkel pairs, nearly all in halides, and a like calculation of neutral oxygen vacancies was 0.8 eV off."}, "notes": ["The competing phases have Sm only as trivalent, so a real phase with another valence could raise the defect's least cost.", "The 4f electrons of Sm are held in the core, so any band edge, level or trapping that they would bring is left out.", "The remaining notes are on the crystal's structure and ground state.", "The gap of a halide in r²SCAN is typically 25 to 35% too narrow, by our tests."], "caution": "Some of these results are doubtful; see the notes after them.", "values": {"host_band_gap_eV": 9.82, "stable_charges": [1, 0], "transition_levels": [{"charges": "+1/0", "above_valence_band_eV": 8.63, "below_conduction_band_eV": 1.19}], "formation_energy_with_fermi_level_at_valence_band_top_eV": {"+1": -6.21, "0": 2.42, "-1": 12.46}, "formation_energy_with_fermi_level_in_mid_gap_eV": -1.31, "growth_for_these_energies": {"favours_the_defect": "most", "chemical_potentials_from_elements_at_0_K_eV": {"Sm": -2.48, "Sr": -2.59}, "in_equilibrium_with": ["elemental Al", "solid AlF₃ from the Materials Project", "solid SmF₃ from the Materials Project"]}, "unpaired_electrons_outside_4f_shells": {"+1": 0, "0": 1}, "capture_of_a_carrier": {"charge_before": 0, "captures": "hole", "zero_phonon_line_eV": 8.63, "relaxation_energy_eV": 1.7, "mean_phonon_energy_meV": 52, "huang_rhys_factor": 32.7, "classical_barrier_to_nonradiative_capture_eV": 7.05, "emission_peak_if_radiative_eV": 6.93, "emission_width_at_300_K_eV": 0.8}}, "structure": {"cell": {"a": 8.93, "b": 7.446, "c": 13.425, "beta": 127.51}, "sites": [["Sr", "4e", 0.1752, 0.2183, 0.3595], ["Sr", "4e", 0.2642, 0.7202, 0.5395], ["Al", "4e", 0.2961, 0.206, 0.6641], ["Al", "4e", 0.3052, 0.6962, 0.3133], ["F", "4e", 0.0747, 0.2142, 0.6367], ["F", "4e", 0.1179, 0.7303, 0.1507], ["F", "4e", 0.1517, 0.5616, 0.3314], ["F", "4e", 0.2226, 0.611, 0.8489], ["F", "4e", 0.2295, 0.0511, 0.5428], ["F", "4e", 0.2392, 0.1111, 0.0604], ["F", "4e", 0.3704, 0.0122, 0.7757], ["F", "4e", 0.3978, 0.1628, 0.3023], ["F", "4e", 0.458, 0.6901, 0.7865], ["F", "4e", 0.4906, 0.6811, 0.4766]], "relaxed_in": "r²SCAN", "starting_structure": "a measured one from the Crystallography Open Database"}, "ground_state": {"method": "r²SCAN", "program": "our DFT code", "energy_above_hull_meV_per_atom": 0, "magnetic_order": "none"}, "notes_on_the_results": {"notes": ["Charges from +1 to −1 were calculated, in a supercell of 112 atoms whose images lie 11.6 Å apart. There, at one mean-value k-point, away from Γ, VASP relaxed 13 defect structures with PBEsol, and then, with r²SCAN, the best at each charge that the defect held. A relaxation stops, often at its first step in the second functional, once it is predicted to gain under 4 meV more in the first or 8 meV in the second, and that gain is counted. One that runs out of steps may have up to 50 meV left. The size correction (after Kumagai and Oba) uses a static permittivity of 6.6 to 7.2 by axis. Of two sites it is on the one that is lowest at a charge of +1, by 0.00 eV in PBEsol. Its other charges were started only there, and on another site its levels may differ.", "Aligned by the mean electrostatic potential, HSE06's valence-band top lies 1.12 eV below r²SCAN's, and its conduction-band bottom 0.26 eV above r²SCAN's, whose gap is 8.44 eV with the supercell's settings. Unless it is said below, a deep level stays put while those edges move, so its depth changes by that edge's shift.", "No negative state was found to be stable in the gap (though the crossing (0/−1) lies only 0.22 eV inside the conduction band).", "At a charge of +1, it has 9 F at 2.35 to 2.57 Å, where Sr had 9 F at 2.51 to 2.71 Å. At a charge of 0, with one unpaired electron and 89% of the atoms' spin on one Sm, it has 9 F at 2.45 to 2.73 Å, where Sr had 9 F at 2.51 to 2.71 Å.", "At a charge of 0 the defect can capture a hole from the valence-band top, which frees 8.63 eV. The atoms then move, by 3.7 amu^½ Å in mass-weighted distance, and give 1.70 eV to phonons, so the emission peaks at 6.93 eV. Of that relaxation, 0.64 eV is the correction for the cell's size, mostly for the ions' polarisation beyond it. The motion and its forces are only those within the cell. By the forces that set off that motion, the phonons' mean energy is 52 meV, and so the Huang–Rhys factor is 33. That makes the band 0.70 eV wide at half its height in the cold, and 0.80 eV at 300 K. The two states' parabolas cross 7.0 eV up, which is the classical barrier to capture without light. Any error in HSE06's gap passes into these energies. Stiff modes rule the phonons' mean energy, so the Huang–Rhys factor is a lower bound. This isn't the light of a transition within Sm's own d or f shells, which wasn't calculated. The hole is taken from its band's edge, though by this method it first traps itself in this crystal, by 1.99 eV, which would lower the zero-phonon line by as much. In our tests in GaN, this method's emission peaks were 0.15 to 0.9 eV too low.", "F₂ is taken as no richer than at 1000 K and 1 bar, and all else is at 0 K. With the Fermi level less than 6.21 eV above the valence-band top its energy is below zero, so it would form until it had pushed the Fermi level back.", "Only the nearest neighbours are listed, so longer bonds may be left out. HSE06 often makes so wide a gap too narrow, by a few tenths of an eV or, in the widest, by over 2 eV, so levels may lie further from one edge or both than is given, and one just inside the true gap may be missed. The edges' error also passes into the formation energies of charged states, and of those with a shallow or localised carrier."]}, "run_times": {"this_property": ["Our DFT code, r²SCAN single point (56 atoms, 18 k-points): 13 s on 16 vCPUs (Intel Xeon).", "Our DFT code, HSE06 single point with band energies (56 atoms, 8 k-points, bands at 2 k-points): 1.7 min on 32 vCPUs (AMD EPYC).", "Our DFT code, r²SCAN single point with band energies (56 atoms, 36 k-points, bands at 4 k-points): 33 s on 16 vCPUs (Intel Xeon).", "Our DFT code, r²SCAN DFPT Γ-point phonons, permittivity and Born charges with their ground state (56 atoms, 18 k-points, further k-points of its own for the field's response): 5.7 min on 16 vCPUs (Intel Xeon).", "pydefect, finite-size charge corrections, 15 runs: 2 s each on 4 vCPUs (AMD EPYC), summing to 30 s.", "Its runs, timed or not, include those on the perfect crystal, and any on an element, but not those behind its hull of competing phases."]}}